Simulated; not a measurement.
{"formula": "SrTa2V2O11", "space_group": "Cm", "property": "second-order optical susceptibility", "method": {"name": "r²SCAN perturbation theory to third order, for the electrons at low frequency with the ions held", "program": "The DFT code, with our own scripts for the figures over directions", "known_error": "In our tests on 17 crystals with gaps over 1.5 eV in r²SCAN, a main entry was typically 15% from the one measured with infrared light and at worst 3 times it, in NaNO₂, and small entries were far rougher."}, "notes": ["The response has local fields but no excitons, and keeps r²SCAN's own gap, which is about 3.2 eV on its k-mesh, though a mesh can miss the band edges.", "d is half of χ⁽²⁾, in Voigt's notation with x along a, y along b and z normal to both. Symmetry, and Kleinman's at low frequency, gives the entries that aren't listed, and all change sign in the inverted crystal.", "A powder's d is Kurtz and Perry's root mean square over orientations, which ignores phase matching. The largest d is a size, without its sign.", "Miller's ratio is the powder's d over the cube of the mean linear susceptibility.", "The values leave out spin–orbit coupling.", "The remaining notes are on the crystal's structure and ground state.", "In our tests on thirteen oxides of pentavalent V, the gap in r²SCAN was from 13% narrower than the measured one to 30% wider, and more often wider."], "caution": "Some of these results are doubtful; see the notes after them.", "values": {"powder_d_pm_per_V": 2.13, "largest_d_with_pump_and_harmonic_polarised_alike_pm_per_V": 4.18, "light_polarised_for_that_d": "at θ = 85° from z and φ = 0° from x", "d_pm_per_V": {"d11": 4.09, "d12": 1.32, "d13": -1.13, "d32": -0.74, "d31": 0.62, "d33": -0.13}, "refractive_indices_for_light_polarised": {"at θ = 1° from z and φ = 180° from x": 1.951, "at θ = 89° from z and φ = 0° from x": 2.087, "along b": 2.09}, "miller_ratio_pm_per_V": 0.067}, "structure": {"cell": {"a": 9.527, "b": 5.549, "c": 9.514, "beta": 109.22}, "sites": [["Sr", "2a", 0, 0, 0], ["Ta", "2a", 0.0859, 0, 0.3893], ["Ta", "2a", 0.8267, 0, 0.6119], ["V", "2a", 0.3656, 0, 0.1852], ["V", "2a", 0.5732, 0, 0.8155], ["O", "2a", 0.2314, 0, 0.2703], ["O", "2a", 0.2725, 0, 1.0067], ["O", "2a", 0.5995, 0, -0.0059], ["O", "2a", 0.746, 0, 0.7883], ["O", "2a", 0.9286, 0, 0.4703], ["O", "4b", 0.1931, 0.2504, 0.5156], ["O", "4b", 0.4743, 0.2596, 0.2268], ["O", "4b", 0.4739, 0.2594, 0.7453]], "relaxed_in": "r²SCAN", "starting_structure": "a calculated one from the Open Quantum Materials Database"}, "ground_state": {"method": "r²SCAN", "program": "dft", "energy_above_hull_meV_per_atom": 0, "magnetic_order": "none"}, "notes_on_the_results": {"notes": ["A vibration at Γ is imaginary, at 39i cm⁻¹, so in r²SCAN the crystal would distort, unless zero-point motion or heat holds it. The values are for the structure as it stands."]}, "run_times": {"this_property": ["r²SCAN DFPT Raman tensors and χ⁽²⁾ with their ground state (16 atoms, 18 k-points, 48-point k-mesh for the density and further k-points of its own for the field's response): 1.8 min on 16 vCPUs (AMD EPYC)."]}}